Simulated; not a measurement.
{"formula": "Sr3Cu3(PO4)4", "space_group": "C2/c", "property": "relaxed structure and formation energy", "method": {"name": "r²SCAN+U (U = 3 eV on Cu)", "program": "dft", "known_error": "On oxides, oxysalts and halides of mono- and divalent Cu in our tests, each left out of the fit of its elements' energies, it missed measured formation enthalpies by 0.02 eV per atom on average. Its competing phases and elements may have used one too. Put on one zero, their energies agreed within 0.13 meV per atom in nine of ten, but about one magnetic run in fifty ended in another state."}, "notes": ["A learned potential took the relaxation's first steps, and DFT finished it. No distortion of lower symmetry was looked for, except any that an order of spins or orbitals brings, so the crystal may be unstable against one.", "The hull is built from a list of measured and predicted phases of these elements, in the same method. Most of those were relaxed by a learned potential and then loosely by DFT, which in a few left the potential's cell as it was.", "The energies of the metals with a U, and of O₂, F₂ and Cl₂, each have a shift that is fitted to measured formation enthalpies.", "A label such as Sr1 counts that element's sites, in the structure's order.", "Its gap is called direct or indirect in the zone of the magnetic cell, which is twice as large as the crystal's primitive cell and folds its bands.", "In our tests on ten oxides and oxychlorides of divalent Cu, the gap in r²SCAN with a U missed measured ones by 0.4 eV on average, and was from 1.0 too narrow to 0.4 too wide.", "r²SCAN+U can choose the wrong magnetic order, or give one to a crystal that really has none."], "caution": "Some of these results are doubtful; see the notes after them.", "structure": {"cell": {"a": 18.127, "b": 4.92, "c": 17.339, "beta": 117.19}, "sites": [["Sr", "4e", 0, 0.2173, 0.25], ["Sr", "8f", 0.1521, 0.193, 0.1383], ["Cu", "4c", 0.25, 0.25, 0], ["Cu", "8f", 0.1007, 0.2343, 0.4698], ["P", "8f", 0.0177, 0.2999, 0.6012], ["P", "8f", 0.2197, 0.2439, 0.3806], ["O", "8f", 0.0072, 0.3886, 0.1133], ["O", "8f", 0.0476, 0.1519, 0.6873], ["O", "8f", 0.0639, 0.1917, 0.9697], ["O", "8f", 0.0907, 0.2846, 0.5767], ["O", "8f", 0.135, 0.289, 0.3785], ["O", "8f", 0.2149, 0.0716, 0.5451], ["O", "8f", 0.2185, 0.3229, 0.2958], ["O", "8f", 0.2489, 0.0535, 0.9044]], "relaxed_in": "r²SCAN+U (U = 3 eV on Cu)", "before_relaxation": {"source": "a calculated one from the Materials Project", "space_group": "C2/c", "cell": {"a": 18.362, "b": 5.006, "c": 17.44, "beta": 117.16}, "sites": [["Sr", "4e", 0, 0.2122, 0.25], ["Sr", "8f", 0.1519, 0.1948, 0.137], ["Cu", "4c", 0.25, 0.25, 0], ["Cu", "8f", 0.1005, 0.2365, 0.4699], ["P", "8f", 0.017, 0.2982, 0.6012], ["P", "8f", 0.2191, 0.2425, 0.3802], ["O", "8f", 0.0077, 0.3916, 0.1138], ["O", "8f", 0.0467, 0.153, 0.6876], ["O", "8f", 0.0642, 0.1936, 0.9699], ["O", "8f", 0.0904, 0.2787, 0.5775], ["O", "8f", 0.1345, 0.2858, 0.3777], ["O", "8f", 0.2157, 0.0717, 0.5462], ["O", "8f", 0.2173, 0.3196, 0.2947], ["O", "8f", 0.2488, 0.0521, 0.904]]}}, "values": {"formation_energy_eV_per_atom": -2.527, "energy_above_hull_meV_per_atom": 0, "band_gap_eV": 1.92, "gap_is_direct": true, "least_direct_gap_eV": 1.92, "density_g_per_cm3": 4.02, "volume_Å3_per_atom": 13.23, "magnetic_order": "antiferromagnetic", "kind_of_order_is_decided_in_this_method": true, "net_moment_μB_per_formula_unit": 0.0, "dimensions_of_bonding": 3, "is_polar": false, "nearest_neighbours_Å": {"P–O": 1.51, "Cu–O": 1.91, "Sr–O": 2.47}, "neighbours": {"Sr1": "6 O (4 at 2.47 and 2 at 2.57 Å)", "Sr2": "9 O at 2.51 to 2.94 Å", "Cu1": "4 O (2 at 1.91 and 2 at 1.99 Å) [CuO₄ square, angles 87 to 93°]", "Cu2": "5 O at 1.96 to 2.20 Å [distorted CuO₅ square pyramid]", "P1 and P2": "4 O at 1.51 to 1.58 Å", "O1 and O4": "1 P at 1.56 to 1.57 Å, 1 Cu at 1.96 to 1.98 Å (P–O–Cu 115 to 136°) and 2 Sr at 2.57 to 2.81 Å", "O2": "1 P at 1.52 Å and 2 Sr at 2.47 and 2.94 Å", "O3 and O5": "1 P at 1.52 to 1.54 Å, 1 Cu at 1.97 to 2.20 Å (P–O–Cu 121 to 130°) and 1 Sr at 2.47 to 2.61 Å", "O6": "1 P at 1.58 Å, 2 Cu at 1.99 and 2.04 Å and 1 Sr at 2.70 Å", "O7": "1 P at 1.51 Å and 2 Sr at 2.51 and 2.77 Å", "O8": "1 P at 1.55 Å, 1 Cu at 1.91 Å (P–O–Cu 125°) and 1 Sr at 2.56 Å"}, "shortest_distances_of_other_pairs_Å": {"Sr–P": 3.29, "Sr–Cu": 3.37, "Cu–Cu": 3.46}, "lowest_mixture_of_other_formulas": [{"formula": "Sr2Cu(PO4)2", "space_group": "C2/m", "share_of_atoms": 0.5, "formation_energy_eV_per_atom": -2.777, "structure_is_from": "the Materials Project"}, {"formula": "SrCuP2O7", "space_group": "P2_1/c", "share_of_atoms": 0.423, "formation_energy_eV_per_atom": -2.543, "structure_is_from": "the Materials Project"}, {"formula": "CuO", "space_group": "C2/c", "share_of_atoms": 0.077, "formation_energy_eV_per_atom": -0.813, "structure_is_from": "the Materials Project"}], "energy_above_that_mixture_meV_per_atom": 0}, "notes_on_the_results": {"notes": ["The formation energy is relative to fcc Sr (ferromagnetic in r²SCAN, unlike the real metal; the moments lower it by about 8 meV per atom), Cu's fitted energy, black P (measured enthalpies usually start from red P or else from white P, which lies higher) and O₂'s fitted energy.", "Another structure of this formula, one from the Materials Project in space group P2_1/c, lies 1 meV per atom below the crystal, which counts as a tie, and has nearly the same volume.", "The relaxed crystal is itself among the listed phases, one from the Materials Project, and the Materials Project or the COD lists a sample in its space group.", "Occupations of the d shells' natural orbitals, out of 1 for each spin, with U = 3 eV on Cu: Cu1, majority 1.00 × 3, 0.99, 0.98 and minority 1.00 × 3, 0.98, 0.32; Cu2, majority 1.00 × 3, 0.99 × 2 and minority 1.00 × 3, 0.99, 0.29.", "The electrons with a U may settle in several states, and this is the lowest that a search found in this cell."]}, "run_times": {"relaxation_and_ground_state": ["The learned potential PET-MAD, first guess at the structure, which DFT may not use (52 atoms): 22 s on 4 vCPUs (AMD EPYC).", "r²SCAN+U single point, 28 runs: from 12 s (52 atoms, 25 k-points, light settings) to 1.8 min (104 atoms, 32 k-points, spin-polarised) on 16 vCPUs (AMD EPYC), summing to 18 min.", "r²SCAN+U search for the lowest filling of the orbitals (52 atoms, 5 k-points, spin-polarised, light settings): 6.8 min on 4 vCPUs (AMD EPYC).", "r²SCAN+U search for the lowest filling of the orbitals (104 atoms, 3 k-points, spin-polarised, light settings): 66 s on 16 vCPUs (AMD EPYC).", "r²SCAN+U relaxation (52 atoms, 25 k-points, spin-polarised, 7 steps): 73 s on 16 vCPUs (AMD EPYC).", "r²SCAN+U single point with band energies, 2 runs (104 atoms, 32 k-points, spin-polarised): 2.4 min (bands at 15 k-points) and 4.0 min (bands at 32 k-points) on 16 vCPUs (AMD EPYC).", "Together these used 7.7 vCPU-hours."]}}